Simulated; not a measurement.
{"formula": "CuMnBr6", "space_group": "P-1", "property": "band gap", "method": {"name": "HSE06, without phonons or spin–orbit coupling", "program": "dft", "known_error": "In our tests on 44 magnetic insulators of 3d metals, HSE06 missed the measured gap, mostly an edge of absorption, by 0.7 eV on average, and was usually too wide."}, "notes": ["Whether the gap is direct is judged in the zone of the magnetic cell, which is twice as large as the crystal's primitive cell and folds its bands.", "HSE06 can hold up moments and open a false gap in a compound that is really a metal, as many with one d electron or a mixed valence are.", "The remaining notes are on the crystal's structure and ground state.", "r²SCAN binds monovalent Cu in halides too weakly against divalent Cu and the metal, by 0.3 to 0.5 eV for each Cu atom in our tests against measurement. So it makes the real CuCl, CuBr and CuI unstable, and halides with less Cu too stable.", "r²SCAN+U+rVV10 can choose the wrong magnetic order, or give one to a crystal that really has none."], "caution": "The crystal's structure or ground state is in some doubt; see the notes after the results.", "values": {"band_gap_eV": 0.25, "gap_type": "indirect", "least_direct_gap_eV": 0.37, "sizes_of_the_largest_moments_within_atomic_spheres_μB": {"Mn": 3.93}}, "structure": {"cell": {"a": 6.11, "b": 6.347, "c": 6.45, "alpha": 76.21, "beta": 87.41, "gamma": 65.14}, "sites": [["Cu", "1a", 0, 0, 0], ["Mn", "1b", 0, 0, 0.5], ["Br", "2i", 0.0165, 0.3028, 0.7091], ["Br", "2i", 0.2816, 0.0523, 0.198], ["Br", "2i", 0.3443, 0.6856, 0.7307]], "relaxed_in": "r²SCAN+U+rVV10 (U = 1.7 eV on Mn)", "starting_structure": "a calculated one from the Alexandria database"}, "ground_state": {"method": "r²SCAN+U+rVV10", "program": "dft", "energy_above_hull_meV_per_atom": 127, "band_gap_eV": 0.0, "magnetic_order": "antiferromagnetic", "kind_of_order_is_decided_in_this_method": false}, "notes_on_the_results": {"notes": ["The remaining notes are on the crystal's structure and ground state.", "The crystal's relaxation began in space group C2/m with 8 atoms in the primitive cell, and didn't keep that symmetry.", "The magnetic order is undecided, since a start with parallel spins from this structure ends lower.", "Against the structure on which the magnetic orders were first compared, the lowest one's relaxation strains the crystal by up to 8.8% and shifts atoms by up to 0.35 Å.", "Relaxed from the crystal's structure, a start with parallel spins ends as low or lower, so the magnetic order is in doubt.", "The crystal comes out as a metal with its U, which suits insulators: a U favours moments, and an order of charges or orbitals that would open a gap can be missed."]}, "run_times": {"this_property": ["HSE06 single point with band energies, 5 runs (16 atoms, 36 k-points, spin-polarised): from 46 s (bands at 8 k-points) to 71 s (bands at 15 k-points) on 32 vCPUs (Intel Xeon), summing to 5.0 min.", "PBEsol+U single point, 2 runs (16 atoms, 9 k-points, spin-polarised): 7 to 8 s each on 4 vCPUs (Intel Xeon).", "PBEsol+U search for the lowest filling of the orbitals (16 atoms, 9 k-points, spin-polarised, light settings): 25 s on 4 vCPUs (Intel Xeon).", "Together these used 2.7 vCPU-hours."]}}